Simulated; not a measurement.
{"formula": "Ti6AlGe3", "space_group": "Cmcm", "property": "magnetic ground state among collinear orders", "method": {"name": "r²SCAN", "program": "dft", "known_error": "On metals with no moment on V to Ni or in an f shell in our tests, it told rightly whether a magnet has a net moment or is an antiferromagnet in 4 of 7, gave moments to 7 of 18 that have no magnetic order, and made weak magnets' moments several times too large. Its competing phases and elements may have used any of our builds. Put on one zero, their energies agreed within 0.13 meV per atom in nine of ten, but about one magnetic run in fifty ended in another state."}, "notes": ["The moments are spins alone, and a site's is that within a sphere whose radius is about 0.4 of its atom's shortest bond.", "A label such as Ti2 counts that element's sites, in the structure's order."], "caution": "Some of these results are doubtful; see the notes after them.", "structure": {"cell": {"a": 9.752, "b": 9.626, "c": 6.912}, "sites": [["Ti", "8e", 0.1746, 0, 0], ["Ti", "8f", 0, 0.3327, 0.0032], ["Ti", "8g", 0.2485, 0.25, 0.25], ["Al", "4c", 0, 0.8692, 0.25], ["Ge", "4c", 0, 0.1277, 0.25], ["Ge", "8g", 0.1314, 0.5013, 0.25]], "relaxed_in": "r²SCAN", "starting_structure": "a calculated one from the Alexandria database"}, "values": {"magnetic_order": "antiferromagnetic", "kind_of_order_is_decided_in_this_method": true, "net_moment_μB_per_formula_unit": 0.0, "site_moments_μB": {"Ti2": [0.06, -0.06], "Ti3": [0.63, -0.63]}, "list_of_orders": [{"order": "the ground state's order (spins opposed in all of the Ti3–Ti3 pairs at 3.45 Å, none at 4.81 Å and none at 4.84 Å)", "energy_meV_per_magnetic_atom": -24}, {"order": "spins opposed in all of the Ti3–Ti3 pairs at 3.45 Å, all at 4.81 Å and all at 4.84 Å (0.5 μB on Ti)", "energy_meV_per_magnetic_atom": -11.5}, {"order": "spins opposed in all of the Ti3–Ti3 pairs at 3.45 Å, none at 4.81 Å and all at 4.84 Å (0.5 μB on Ti)", "energy_meV_per_magnetic_atom": -5.0}, {"order": "no moments", "energy_meV_per_magnetic_atom": 0}]}, "ground_state": {"method": "r²SCAN", "program": "dft", "energy_above_hull_meV_per_atom": 84}, "notes_on_the_results": {"notes": ["By their coarse meshes of k-points, the list's energies can be several meV off.", "Spins are opposed in all of the Ti3–Ti3 pairs at 3.46 Å and in none at 4.81 Å. The spins form alternating (001) layers, 3.5 Å apart. Only some starts reach its moments, and DFT often gives such a metal moments that the real one lacks, so this one's may not be real.", "This is the lowest state found from 13 collinear starts. The list's distances and energies, per magnetic atom, are from rougher runs with fewer k-points, on the structure relaxed from parallel spins. With the two compared states relaxed and with the full k-points, this state lies 25 meV per magnetic atom below the state without moments. The atoms that count as magnetic here are 1/3 of the Ti."]}}